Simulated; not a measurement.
{"formula": "MoSeS", "space_group": "P6_3mc", "property": "Seebeck coefficient against doping and temperature", "of": {"carriers": "holes"}, "method": {"name": "Boltzmann equation at a constant relaxation time, on r²SCAN's bands with spin–orbit coupling and without rVV10", "program": "The DFT code and BoltzTraP2 26.3.1", "known_error": "In our tests on 18 doped crystals with gaps under 1 eV in r²SCAN, it missed 76 measured coefficients by 24 μV/K in the median, and nine in ten by under 100. Our checks add no k-points between the lines that a note describes, so a value can occasionally be off by several times what they show, above all where many bands cross near an edge, as in a supercell."}, "notes": ["Each mass is that of one parabolic band with as many holes and the same conductivity or Seebeck coefficient. Those are of the holes alone, and count the undoped crystal's own among them.", "The values without an axis are for grains of all orientations side by side.", "While one sign of carrier conducts, the coefficient depends on how the relaxation time changes with energy, and not on its length. The second set of values has scattering in proportion to the density of states, which in doped crystals missed measurements by more, nearly always falling short, and sometimes had the wrong sign.", "Doping only moves the Fermi level in the static crystal's bands, which is crude at 10²¹ per cm³. Phonon drag and polarons are left out, and whether the crystal can be so doped or so heated isn't calculated."], "caution": "Some of these results are doubtful; see the notes after them.", "values": {"net_doping_per_cm3": [1e+18, 1e+19, 1e+20, 1e+21], "seebeck_coefficient_microvolt_per_K": {"300 K": [471, 276, 108, 26], "600 K": [562, 365, 178, 56], "900 K": [337, 414, 227, 87]}, "seebeck_coefficient_with_scattering_by_density_of_states_microvolt_per_K": {"300 K": [426, 234, 77, 9], "600 K": [514, 318, 137, 15], "900 K": [496, 366, 177, 25]}, "seebeck_coefficient_by_axis_microvolt_per_K": {"a": {"300 K": [471, 276, 108, 28], "600 K": [562, 365, 178, 60], "900 K": [354, 416, 229, 94]}, "c": {"300 K": [471, 276, 110, 22], "600 K": [562, 365, 178, 45], "900 K": [288, 408, 222, 62]}}, "conductivity_over_relaxation_time_1e18_per_ohm_m_s": {"300 K": [0.034, 0.34, 3.3, 29], "600 K": [0.033, 0.33, 3.3, 29], "900 K": [0.049, 0.32, 3.2, 28]}, "conductivity_over_relaxation_time_by_axis_1e18_per_ohm_m_s": {"a": {"300 K": [0.038, 0.38, 3.7, 33], "600 K": [0.037, 0.37, 3.6, 33], "900 K": [0.054, 0.36, 3.6, 32]}, "c": {"300 K": [0.026, 0.26, 2.6, 21], "600 K": [0.026, 0.26, 2.5, 21], "900 K": [0.04, 0.25, 2.4, 19]}}, "undoped_seebeck_coefficient_microvolt_per_K": {"600 K": -145, "900 K": -85}, "undoped_seebeck_coefficient_with_scattering_by_density_of_states_microvolt_per_K": {"600 K": 526, "900 K": 406}, "undoped_seebeck_coefficient_by_axis_microvolt_per_K": {"a": {"600 K": -96, "900 K": -56}, "c": {"600 K": -261, "900 K": -158}}, "undoped_conductivity_over_relaxation_time_1e18_per_ohm_m_s": {"600 K": 0.00098, "900 K": 0.038}, "undoped_conductivity_over_relaxation_time_by_axis_1e18_per_ohm_m_s": {"a": {"600 K": 0.001, "900 K": 0.04}, "c": {"600 K": 0.00087, "900 K": 0.032}}, "undoped_carriers_of_each_sign_per_cm3": {"600 K": 1.4e+16, "900 K": 5.8e+17}, "fermi_level_below_the_valence_band_top_eV": {"300 K": [-0.08, -0.01, 0.09, 0.4], "600 K": [-0.21, -0.09, 0.06, 0.39], "900 K": [-0.34, -0.18, 0.02, 0.37]}, "conductivity_mass_in_electron_masses": {"300 K": [0.84, 0.84, 0.85, 0.96], "600 K": [0.85, 0.85, 0.86, 0.97], "900 K": [0.87, 0.87, 0.88, 1.0]}, "seebeck_mass_in_electron_masses": {"300 K": [0.84, 0.84, 0.85, 0.87], "600 K": [0.85, 0.85, 0.86, 0.95], "900 K": [0.86, 0.87, 0.87, 1.0]}, "highest_power_factor_over_relaxation_time_1e10_W_per_m_K2_s": {"300 K": 3.9, "600 K": 11, "900 K": 21}, "doping_at_that_power_factor_per_cm3": {"300 K": 7e+19, "600 K": 2e+20, "900 K": 1e+21}, "seebeck_coefficient_at_that_power_factor_microvolt_per_K": {"300 K": 127, "600 K": 135, "900 K": 87}, "with_a_coefficient_of_at_least_100_microvolt_per_K": {"highest_power_factor_over_relaxation_time_1e10_W_per_m_K2_s": {"900 K": null}, "doping_at_that_power_factor_per_cm3": {"900 K": null}, "seebeck_coefficient_at_that_power_factor_microvolt_per_K": {"900 K": null}}, "gap_of_these_bands_eV": 0.94}, "structure": {"cell": {"a": 3.238, "c": 12.733}, "sites": [["Mo", "2b", "1/3", "2/3", 0], ["Se", "2b", "1/3", "2/3", 0.367], ["S", "2b", "1/3", "2/3", 0.6195]], "relaxed_in": "r²SCAN+rVV10", "starting_structure": "a calculated one from the Open Quantum Materials Database"}, "ground_state": {"method": "r²SCAN+rVV10", "program": "dft", "energy_above_hull_meV_per_atom": 6, "magnetic_order": "none"}, "notes_on_the_results": {"notes": ["The undoped crystal's own electrons and holes change the coefficient by 10 μV/K or more up to 10¹⁸ per cm³ at 900 K, and the second set's often at heavier doping and lower temperature too. Those values hang on the gap, and on giving electrons and holes the same relaxation time. r²SCAN usually makes a gap too narrow. HSE06 gives these bands a gap of 1.35 eV.", "The bands have a gap of 0.94 eV, against a gap of 0.95 eV without spin–orbit coupling.", "The sums count the calculated bands' states within 1.2 eV of the band edges, with BoltzTraP2's limit on the Fermi function's argument (fd._FD_XMAX) set to 60. For the second set, our script finds the mean squared velocity at each energy in bins of 0.005 meV, on up to eight randomly shifted k-meshes.", "BoltzTraP2 interpolated the bands from 322 k-points that symmetry leaves distinct, and misses further points near the edges by about 1 meV. The crystal's lattice planes lie up to 12.7 Å apart, so each k-point near a band edge was put on a line of 12 across the zone, at right angles to those planes. As a check, the sums were repeated with lines of half as many, and with a Fourier series that is smoother from one line to the next, each time with other random shifts. That changes the given tables of Seebeck coefficients and conductivities by 5% or less, with a coefficient's size taken as at least 86 μV/K and at most 500. Any that it changes by over 5%, or doesn't give, is null, as is an axis's coefficient wherever its conductivity is. So is any mass or power factor that rests on one, or itself changes by over 10%, or whose best doping isn't settled.", "The undoped values hang on the gap, and the coefficient above all on the assumption that electrons and holes have the same relaxation time. At 600 and 900 K the two sets disagree even in its sign, so the bands alone don't settle it. At 600 K they hold only for a perfect crystal, since a real one's defects can outnumber so few carriers. At 300 K so few carriers cross the gap that they aren't given.", "The highest power factor is sought among the dopings of 10¹⁷ to 10²¹ per cm³ that give the coefficient the carriers' own sign, and leave the Fermi level within 0.5 eV of the gap. At 900 K it is still rising at one of those limits. At 900 K its coefficient is under 100 μV/K in size, so the carriers' own conduction of heat would leave a poor thermoelectric.", "The remaining notes are on the crystal's structure and ground state.", "At its size, the gap in r²SCAN+rVV10 is typically 20 to 40% too narrow, by our tests, and can be under half the real one."]}, "run_times": {"this_property": ["r²SCAN single point, 2 runs (6 atoms): 5 s (98 k-points) and 7 s (432 k-points) on 4 vCPUs (AMD EPYC).", "r²SCAN single point with band energies, 3 runs (6 atoms, 300 k-points): from 8 s (bands at 20 k-points) to 13 s (bands at 124 k-points) on 4 vCPUs (AMD EPYC), summing to 29 s.", "r²SCAN+SOC single point with band energies, 2 runs (6 atoms, 243 k-points): 10 s (bands at 38 k-points) and 17 s (bands at 110 k-points) on 16 vCPUs (AMD EPYC).", "r²SCAN+SOC single point with band energies, 2 runs (6 atoms, 243 k-points): 12 s (bands at 10 k-points) and 3.1 min (bands at 206 k-points) on 4 vCPUs.", "BoltzTraP2, band interpolation and Boltzmann transport, 3 runs (6 atoms, 12 bands): from 25 s (322 irreducible k-points) to 28 s (202 irreducible k-points) on 4 vCPUs (AMD EPYC), summing to 80 s.", "Together these used 29 vCPU-minutes."]}}